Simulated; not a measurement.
{"formula": "ZrS2", "space_group": "R-3m", "property": "point defect", "of": {"defect": "interstitial H"}, "method": {"name": "r²SCAN+rVV10 supercell at one k-point, searched from several starting structures in PBEsol, corrected for its size, and set against HSE06's band edges", "program": "VASP 6.6.1, with our DFT code for the band edges and the permittivity, and pydefect 0.10.1 for the correction", "known_error": "Hydrogen's levels were 0.07 eV from measured ones on average in eight semiconductors; formation energies were 0.5 eV off for Schottky and Frenkel pairs, nearly all in halides, and a like calculation of neutral oxygen vacancies was 0.8 eV off."}, "notes": ["Charges from +1 to −1 were calculated, in a supercell of 48 atoms whose images lie 9.7 Å apart. There, at one mean-value k-point, away from Γ, VASP relaxed 13 defect structures with PBEsol, and then, with r²SCAN+rVV10, the best at each charge that the defect held. A relaxation stops, often at its first step in the second functional, once it is predicted to gain under 4 meV more in the first or 8 meV in the second, and that gain is counted. One that runs out of steps may have up to 50 meV left. The size correction (after Kumagai and Oba) uses a static permittivity of 6 to 43 by axis.", "Only its likeliest places were calculated, so a lower one may have been missed. Only the nearest neighbours are listed, so longer bonds may be left out.", "The remaining notes are on the crystal's structure and ground state.", "The gap in r²SCAN+rVV10 is typically 20 to 30% too narrow, by our tests."], "structure": {"cell": {"a": 3.676, "c": 35.553}, "sites": [["Zr", "6c", 0, 0, 0.0824], ["S", "6c", 0, 0, 0.2104], ["S", "6c", 0, 0, 0.3752]], "relaxed_in": "r²SCAN+rVV10", "starting_structure": "a calculated one from the Alexandria database"}, "values": {"host_band_gap_eV": 1.63, "stable_charges": [1, 0], "transition_levels": [{"charges": "+1/0", "above_valence_band_eV": 1.62, "below_conduction_band_eV": 0.02, "kind": "shallow donor"}], "formation_energy_with_fermi_level_at_valence_band_top_eV": {"+1": -0.19, "0": 1.43, "-1": 3.17}, "formation_energy_with_fermi_level_in_mid_gap_eV": 0.63, "growth_for_these_energies": {"favours_the_defect": "most", "chemical_potentials_from_elements_at_0_K_eV": {"H": -0.71}, "in_equilibrium_with": ["H₂ gas at 1000 K and 1 bar"]}}, "ground_state": {"method": "r²SCAN+rVV10", "program": "our DFT code", "energy_above_hull_meV_per_atom": 0, "magnetic_order": "none"}, "notes_on_the_results": {"notes": ["Aligned by the mean electrostatic potential, HSE06's valence-band top lies 0.31 eV below r²SCAN+rVV10's, and its conduction-band bottom 0.19 eV above r²SCAN+rVV10's, whose gap is 1.13 eV with the supercell's settings. Unless it is said below, a deep level stays put while those edges move, so its depth changes by that edge's shift.", "The level (+1/0) is shallow: no deeper state of its electron was found by a search that began in PBEsol, and a hydrogen-like model with a calculated band mass of 0.6 free-electron masses binds it by roughly 0.017 eV. No negative state was found to be stable in the gap (though the crossing (+1/−1) lies only 0.05 eV inside the conduction band).", "At a charge of +1, it has 1 S at 1.36 Å.", "At a charge of −1 it or the atoms near it can rearrange, but the best such structure that was found misses being stable by 0.11 eV where it comes nearest: it has 3 Zr at 2.05 to 2.08 Å and 4 S at 2.41 to 2.45 Å.", "H₂ is taken as no richer than at 1000 K and 1 bar, and all else is at 0 K. Steam and hydrogen's other gaseous compounds are counted only as solids at 0 K, so in a crystal that hydrogen reduces easily the true formation energy is higher. With the Fermi level less than 0.19 eV above the valence-band top its energy is below zero, so it would form until it had pushed the Fermi level back."]}, "run_times": {"this_property": ["Our DFT code, r²SCAN single point, 2 runs (6 atoms): 6 s (100 k-points) and 7 s (338 k-points) on 4 vCPUs (AMD EPYC).", "Our DFT code, r²SCAN single point with band energies, 3 runs (6 atoms, 100 k-points): from 5 s (bands at 8 k-points) to 9 s (bands at 61 k-points) on 4 vCPUs (AMD EPYC), summing to 20 s.", "Our DFT code, HSE06 single point with band energies, 2 runs (6 atoms, 121 k-points): 61 s (bands at 1 k-point) and 64 s (bands at 2 k-points) on 16 vCPUs (Intel Xeon).", "Our DFT code, r²SCAN single point with band energies (6 atoms, 128 k-points, bands at 4 k-points): 9 s on 4 vCPUs (Intel Xeon).", "Our DFT code, r²SCAN DFPT Γ-point phonons, permittivity and Born charges with their ground state (6 atoms, 121 k-points, 392-point k-mesh for the density and further k-points of its own for the field's response): 33 s on 16 vCPUs (Intel Xeon).", "pydefect, finite-size charge corrections, 15 runs: 2 to 3 s each on 4 vCPUs (Intel Xeon), summing to 32 s.", "Its runs, timed or not, include those on the perfect crystal, and any on an element, but not those behind its hull of competing phases."]}}